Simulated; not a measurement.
{"formula": "Cs2TcH9", "space_group": "P-62m", "property": "relaxed structure and formation energy", "method": {"name": "r²SCAN", "program": "dft", "known_error": "On compounds other than oxides and halides in our tests, it missed measured formation enthalpies by 0.06 eV per atom and volumes by 1.6% on average. Its competing phases and elements may have used any of our builds. Put on one zero, their energies agreed within 0.13 meV per atom in nine of ten, but about one magnetic run in fifty ended in another state."}, "notes": ["A learned potential took the relaxation's first steps, and DFT finished it. No distortion of lower symmetry was looked for, except any that an order of spins or orbitals brings, so the crystal may be unstable against one.", "The hull is built from a list of measured and predicted phases of these elements, in the same method. Most of those were relaxed by a learned potential and then loosely by DFT, which in a few left the potential's cell as it was.", "In our tests the cohesive energies of 22 transition metals missed by 0.4 eV per atom on average, and a compound carries its elements' errors in proportion.", "The density takes Tc's mass number as 98.", "The formation energy leaves out zero-point energy, which matters with so much hydrogen.", "A label such as Cs1 counts that element's sites, in the structure's order.", "The formation energy is relative to bcc Cs, hcp Tc and H₂ molecules.", "Technetium has no stable isotope, so this crystal is radioactive.", "The gap in r²SCAN is typically 20 to 30% too narrow, by our tests."], "values": {"formation_energy_eV_per_atom": -0.28, "energy_above_hull_meV_per_atom": 0, "cohesive_energy_eV_per_atom": 2.67, "band_gap_eV": 5.05, "gap_is_direct": false, "least_direct_gap_eV": 5.11, "density_g_per_cm3": 3.24, "volume_Å3_per_atom": 15.9, "magnetic_order": "none", "dimensions_of_bonding": 3, "is_polar": false, "nearest_neighbours_Å": {"Tc–H": 1.66, "Cs–H": 2.99}, "neighbours": {"Cs1": "14 H at 3.29 to 3.38 Å", "Cs2": "14 H at 2.99 to 3.45 Å", "Tc1 and Tc2": "9 H at 1.66 to 1.68 Å [TcH₉ tricapped trigonal prism]", "H1": "1 Tc at 1.66 Å and 2 Cs at 3.21 Å", "H2 and H4": "1 Tc at 1.68 Å and 3 Cs at 2.99 to 3.33 Å", "H3": "1 Tc at 1.66 Å and 4 Cs (1 at 3.35, 2 at 3.38 and 1 at 3.45 Å)"}, "shortest_distances_of_other_pairs_Å": {"Cs–Tc": 3.91}, "lowest_mixture_of_other_formulas": [{"formula": "Cs3TcH8", "space_group": "I-42m", "share_of_atoms": 0.667, "formation_energy_eV_per_atom": -0.292, "structure_is_by_analogy": true}, {"formula": "H2", "share_of_atoms": 0.285}, {"formula": "Tc4H3", "space_group": "P2/m", "share_of_atoms": 0.049, "formation_energy_eV_per_atom": -0.088, "structure_is_from": "our own calculations"}], "energy_above_that_mixture_meV_per_atom": -81}, "structure": {"cell": {"a": 10.442, "c": 6.062}, "sites": [["Cs", "3f", 0.4101, 0, 0], ["Cs", "3g", 0.739, 0, 0.5], ["Tc", "1a", 0, 0, 0], ["Tc", "2d", "1/3", "2/3", 0.5], ["H", "3f", 0.8415, 0, 0], ["H", "6i", 0.1147, 0, 0.1938], ["H", "6k", 0.1599, 0.529, 0.5], ["H", "12l", 0.236, 0.6924, 0.3011]], "relaxed_in": "r²SCAN", "before_relaxation": {"source": "a guess, made by putting other elements into another crystal's structure, and relaxing or resizing it with learned potentials", "space_group": "Pm", "cell": {"a": 10.423, "b": 5.995, "c": 10.431, "beta": 119.97}, "sites": [["Cs", "1a", 0, 0, 0], ["Cs", "1a", 0.2603, 0, 0.5218], ["Cs", "1a", 0.52, 0, 0.2624], ["Cs", "1b", 0.2688, 0.5, 0.8593], ["Cs", "1b", 0.6749, 0.5, 0.6661], ["Cs", "1b", 0.8519, 0.5, 0.259], ["Tc", "1a", 0.593, 0, 0.9286], ["Tc", "1a", 0.9267, 0, 0.5949], ["Tc", "1b", 0.2584, 0.5, 0.2608], ["H", "1a", 0.0976, 0, 0.7356], ["H", "1a", 0.4199, 0, 0.8977], ["H", "1a", 0.6156, 0, 0.7825], ["H", "1a", 0.7356, 0, 0.0989], ["H", "1a", 0.783, 0, 0.6217], ["H", "1a", 0.8939, 0, 0.422], ["H", "1b", 0.1043, 0.5, 0.0975], ["H", "1b", 0.2548, 0.5, 0.4174], ["H", "1b", 0.4135, 0.5, 0.253], ["H", "2c", 0.0283, 0.2013, 0.5742], ["H", "2c", 0.1407, 0.3085, 0.2604], ["H", "2c", 0.2606, 0.2999, 0.1499], ["H", "2c", 0.3753, 0.3089, 0.3791], ["H", "2c", 0.495, 0.2052, 0.8098], ["H", "2c", 0.5731, 0.1994, 0.0315], ["H", "2c", 0.7155, 0.1976, 0.9464], ["H", "2c", 0.8067, 0.2044, 0.4958], ["H", "2c", 0.9487, 0.1978, 0.7189]]}}, "notes_on_the_results": {"notes": ["The crystal's relaxation began in space group Pm with 36 atoms in the primitive cell, and ended within 0.03 Å of the higher symmetry of space group P-62m.", "No other structure of this formula was found to lie lower.", "No moments survive from a start with parallel spins.", "The band gap is indirect, from A to Γ. The least direct gap lies at a point near k = (0.37, 0, 0). Here k is in the reciprocal axes of the conventional cell."]}, "run_times": {"relaxation_and_ground_state": ["The learned potential PET-MAD, first guess at the structure, which DFT may not use (36 atoms): 21 s on 4 vCPUs (AMD EPYC).", "r²SCAN single point (36 atoms, 24 k-points, spin-polarised): 22 s on 16 vCPUs (Intel Xeon).", "r²SCAN relaxation, 2 runs (36 atoms): 20 s (24 k-points, 7 steps) and 20 s (64 k-points, 2 steps) on 16 vCPUs (Intel Xeon).", "r²SCAN single point with band energies, 3 runs (36 atoms, 24 k-points): from 9 s (bands at 36 k-points) to 29 s (bands at 46 k-points) on 16 vCPUs, summing to 58 s.", "Together these used 33 vCPU-minutes."]}}